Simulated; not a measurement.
{"formula": "Zr2Co2In", "space_group": "P4/mbm", "property": "vacancy", "of": {"defect": "In vacancy", "ends_as": "Co on In's site beside a vacancy of Co", "charge": 0}, "method": {"name": "r²SCAN supercell, relaxed in a fixed cell", "program": "dft", "known_error": "In 25 pure metals the vacancy's energy was 0.3 eV from the measured one on average and up to 1.1 eV off; no alloy or metallic compound was checked, and of magnetic compounds only two oxides, whose O vacancies were 0.3 and 0.9 eV too high."}, "notes": ["It is in an antiferromagnetic supercell of 60 atoms that repeats every 10.2 Å.", "In the compound the chemical potential of In is at most its element's, and wherever it is lower, the vacancy costs less by as much.", "The remaining notes are on the crystal's structure and ground state.", "r²SCAN puts the magnetic metals Cr, Fe and Co too low in energy beside many of their compounds, so one that has been made can seem unstable, most of all where that element is among its competing phases.", "r²SCAN can give a metal moments that are too large, or that the real one lacks, and can choose the wrong order."], "values": {"formation_energy_with_its_atom_put_in_its_element_eV": 2.5, "the_same_with_no_atom_moved_eV": 3.44, "element_as": "tetragonal In (space group I4/mmm)", "change_of_net_moment_muB": 0.6}, "structure": {"cell": {"a": 7.23, "c": 3.336}, "sites": [["Zr", "4g", 0.1738, 0.6738, 0], ["Co", "4h", 0.3826, 0.8826, 0.5], ["In", "2b", 0, 0, 0.5]], "relaxed_in": "r²SCAN", "starting_structure": "a calculated one from the Materials Project"}, "ground_state": {"method": "r²SCAN", "program": "dft", "energy_above_hull_meV_per_atom": 1, "magnetic_order": "antiferromagnetic"}, "notes_on_the_results": {"notes": ["Relaxing moves the nearest atoms: 4 Co by between 2.85 Å inwards and 0.02 Å outwards; 8 Zr by 0.11 Å inwards on average; 2 In by under 0.01 Å. One Co atom moves into the empty site and leaves its own, so the defect is an antisite beside a vacancy of Co. The distances that shorten by 0.4 Å or more, to under 3.6 Å, are 4 Co–Zr from 5.41 to 3.02 Å, 2 Co–Co from 4.09 to 2.86 Å, 1 Co–Co from 5.79 to 2.87 Å and 2 Co–In from 4.42 to 3.34 Å.", "A learned potential (PET-OMat) gave DFT its first guess. It also pushed the atoms around this vacancy to look for other minima, and the lowest that it reached in that way led DFT to the form that counts. Such a search can miss a still lower one. Also relaxed: the same site from its first guess, 0.84 eV higher (its largest move is Co's 0.05 Å). That comparison is only on the relaxation's coarser k-points."]}, "run_times": {"this_property": ["The learned potential PET-OMat, relaxations of a supercell with a vacancy (59 atoms, 1 defect position): 34 s on 16 vCPUs (AMD EPYC).", "r²SCAN relaxation in a fixed cell, 3 runs (16 k-points, spin-polarised): from 83 s (59 atoms, 4 steps) to 2.9 min (59 atoms, 5 steps) on 16 vCPUs, summing to 6.9 min.", "r²SCAN single point, 3 runs (spin-polarised): from 45 s (10 atoms, 882 k-points) to 12 min (59 atoms, 147 k-points) on 16 vCPUs, summing to 13 min.", "r²SCAN single point (10 atoms, 96 k-points, spin-polarised): 25 s on 4 vCPUs (Intel Xeon Platinum 8259CL).", "Together these used 5.6 vCPU-hours.", "Its runs, timed or not, include those on the perfect crystal, but not any shared ones behind its element's energy."]}}